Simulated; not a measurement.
{"title": "First ligand exchange, on hydroxylated monoclinic ZrO₂(-111), with 4.5 bridging OH per nm²: ZrCp(NMe₂)₃ binds at O–H and loses NMe₂ as HNMe₂", "sort": "first ligand exchange", "process": "Steps of this sort occur in a precursor's half-cycle of atomic layer deposition. These molecules and this surface are one of many combinations that were calculated for comparison, and need not be a working process.", "equation": "O–H* + ZrCp(NMe₂)₃ → O–Zr(C₅H₅)(NMe₂)₂* + HNMe₂", "notation": "A star marks what is bound to the surface. Cp is cyclopentadienyl and NMe₂ is dimethylamido.", "surface": "hydroxylated monoclinic ZrO₂(-111), with 4.5 bridging OH per nm²", "molecules": ["ZrCp(NMe₂)₃, (cyclopentadienyl)tris(dimethylamido)zirconium", "HNMe₂, dimethylamine"], "series": [{"series": "on several surfaces: ZrCp(NMe₂)₃ binds at X–H and loses NMe₂ as HNMe₂", "what_changes": "the surface", "here": "hydroxylated monoclinic ZrO₂(-111), with 4.5 bridging OH per nm²"}, {"series": "on hydroxylated monoclinic ZrO₂(-111), with 4.5 bridging OH per nm²: a precursor of Zr binds at O–H and loses NMe₂ as HNMe₂", "what_changes": "the rest of the precursor", "here": "ZrCp(NMe₂)₃"}, {"series": "on hydroxylated monoclinic ZrO₂(-111), with 4.5 bridging OH per nm²: ZrCp(NMe₂)₃ binds at O–H and loses L as HL", "what_changes": "which ligand L reacts", "here": "NMe₂"}, {"series": "on hydroxylated monoclinic ZrO₂(-111), with 4.5 bridging OH per nm²: ZrCp(NMe₂)₃ loses one NMe₂ after another, the first as it arrives from the gas", "what_changes": "the number of ligands already lost", "here": 0}], "method": {"slab": "The slab was cut from the bulk crystal, with 3 trilayers, of which the lowest is held. Water was split on it, at places that were sought with the learned potential PET-MAD and ranked in r²SCAN+rVV10. Its back has the same ending, which is held too. The cell has r²SCAN+rVV10's own lattice constants. Every OH bridges two Zr, whereas half of those on the like face of HfO₂ are terminal, so the two differ in their sites as well as their cation. For this record DFT relaxed all but the 45 held atoms of the slab's 126 (Zr₃₆H₁₂O₇₈), in a periodic cell of 11.97 by 12.18 Å at 114° (1.33 nm²) that is 30 Å high.", "dft": "Plane-wave PAW DFT in our DFT code, with a cutoff of 540 eV (around which the plane waves fade out), the Γ point alone, Gaussian smearing of 0.01 eV and a dipole correction. Each gas is one molecule in a box, at the same cutoff. Structures were converged on r²SCAN+rVV10's own forces, to 0.03 eV/Å unless a doubt says otherwise, by our optimiser, in which a learned potential only chooses the next point. Each energy is then a single point with a search for lower electronic states, magnetic ones included. The values in HSE06-D3(BJ), rev-vdW-DF2, RPBE and ωB97M-V are such single points on r²SCAN+rVV10's structures, and not those methods' own minima or saddles. RPBE has no dispersion term, so can put a state that dispersion binds, as it does a large adsorbed molecule, far too high.", "search": "Paths were searched with the potential PET-MAD (PET-MAD-S 1.6, learned from r²SCAN without spin), with D3(BJ) added. From 22 choices of reacting atoms it relaxed 224 poses with the bonds half made, tried to climb from 32 of them to saddles, and drove the bonds from 20 other starts, and found 37 paths, repeats included. The choices were of these sorts: at an OH bonded to two Zr, with that group's own hydrogen; at an O atom bonded to three Zr, with the proton of a neighbour, an OH bonded to two Zr; at an OH bonded to two Zr, with that group's own hydrogen, from a start that also touches an O atom bonded to three Zr. A second learned potential made 192 further searches for saddles and relaxed 200 poses of the adsorbed gas. 7 of the lowest paths were then tried in DFT. The record gives one that runs downhill from the gas if there is one, and otherwise the lowest, preferring those without side reactions. Each saddle has a negative curvature in DFT, and was followed down on both sides. A lower path, or another reaction altogether, may exist. Any barrier between the gas and the path's start wasn't searched for in DFT.", "zero_point_terms": "They are harmonic, from the vibrations of 17 atoms at and around the reacting bonds, with all the others held. Each is for r²SCAN+rVV10's own states, and needn't suit a method whose value is between others. None is given for a value whose free molecule isn't wholly among those atoms.", "warnings": "The optimiser's points go through the program's interface for dynamics, which can warn of a trajectory's energy whenever the search jumps to an unrelated structure. A real change of electronic state at a given structure shows against its single point, and is then listed as a doubt."}, "known_errors": ["This sort of step missed our check against measurements. Against 4 measured apparent activation energies, of silanes with silica's OH and of water with Al–CH₃, with zero-point terms added, r²SCAN+rVV10 was off by 0.27 eV on average (31% of their mean size), and too low in 2. On the same structures the error was 0.26 eV (30%) in HSE06-D3(BJ), 0.28 eV (33%) in rev-vdW-DF2, 0.48 eV (56%) in RPBE. Of 5 differences over 0.3 eV between those cases, r²SCAN+rVV10 had the right sign in 3, and was off by 0.45 eV (55%) on average. One reference was measured in supercritical CO₂, and one is our slope through two measured rates. No barrier of a metal precursor, or on a nitride, was checked. As a rough test of energies, one molecule's ligand exchanges in r²SCAN+rVV10 released this share of a whole cycle's measured heat, which includes the film's condensation: 72% for Al₂O₃.", "In 97 random steps of this kind, searched with one potential, a second search with twice the tries found a path more than 0.1 eV lower, or one with no barrier, in 16, where barriers averaged 0.9 eV. Three slower ones hadn't ended, and neither search can find a mechanism that wasn't among its routes.", "On our structures, mostly of non-metals, VASP's single points repeated 133 of r²SCAN+rVV10's barriers to 0.008 eV on average (1% of their mean size), and 159 reaction energies to 0.012 eV (1%). A finer k-mesh moved such values by under 0.01 eV on average (under 1%), and by 0.17 eV at most.", "Energies are electronic ones, extrapolated to no smearing, with no zero-point, thermal or entropy terms and no spin–orbit coupling. They hold for this slab and coverage, and the slab's size wasn't varied for this case."], "doubts": ["Some of these results are doubtful; see the notes after them."], "reacting_bonds": {"site_and_mechanism": "at an O atom bonded to three Zr, with the proton of a neighbour, an OH bonded to two Zr", "bonds_to_form": ["H124–N148", "Zr127–O113"], "bonds_to_break": ["O120–H124"], "bonds_free_to_break_or_stay": ["Zr127–N148"]}, "outcome": "One saddle was found on the path. The path's largest rise is from the path's end to the products apart.", "values": [{"quantity": "barrier, for a part of the step", "definition": "The energy of the saddle less that of intermediate 1.", "eV": {"r²SCAN+rVV10": 0.22, "HSE06-D3(BJ)": 0.21, "rev-vdW-DF2": 0.24, "RPBE": 0.29, "ωB97M-V": 0.2}, "agreement": "The slab's 4 methods with dispersion span 0.04 eV, or 18% of r²SCAN+rVV10's value.", "zero_point_term_to_add_eV": {"r²SCAN+rVV10": -0.05}}, {"quantity": "saddle's energy from the gas, for a part of the step", "definition": "The energy of the saddle less that of the reactants apart. It's negative where the saddle lies below the gas's level.", "eV": {"r²SCAN+rVV10": -2.1, "HSE06-D3(BJ)": -2.37, "rev-vdW-DF2": -1.71, "RPBE": 0.74, "ωB97M-V": -2.3}, "agreement": "The slab's 4 methods with dispersion agree on the sign, and span 0.66 eV, or 31% of r²SCAN+rVV10's value. RPBE, without dispersion, has the opposite sign to r²SCAN+rVV10."}, {"quantity": "reverse barrier, for a part of the step", "definition": "The energy of the saddle less that of the path's end.", "eV": {"r²SCAN+rVV10": 0.4, "HSE06-D3(BJ)": 0.41, "rev-vdW-DF2": 0.37, "RPBE": 0.11, "ωB97M-V": 0.46}, "agreement": "The slab's 4 methods with dispersion span 0.09 eV, or 23% of r²SCAN+rVV10's value.", "zero_point_term_to_add_eV": {"r²SCAN+rVV10": 0.02}}, {"quantity": "largest rise", "definition": "Each method's own largest rise from one state to a later one, between the reactants and the products, among the states that it calculated. In r²SCAN+rVV10 it's from the path's end to the products apart.", "eV": {"r²SCAN+rVV10": 0.27, "HSE06-D3(BJ)": 0.32, "rev-vdW-DF2": 0.24, "RPBE": 1.26, "ωB97M-V": 0.28}, "agreement": "The slab's 4 methods with dispersion span 0.08 eV, or 30% of r²SCAN+rVV10's value.", "zero_point_term_to_add_eV": {"r²SCAN+rVV10": -0.04}}, {"quantity": "adsorption energy", "definition": "The energy of the adsorbed complex less that of the reactants apart. It's negative where the gas binds, before it reacts. Only places near the reacting sites were searched.", "eV": {"r²SCAN+rVV10": -1.42, "HSE06-D3(BJ)": -1.61, "rev-vdW-DF2": -1.03, "RPBE": 1.26, "ωB97M-V": -1.57}, "agreement": "The slab's 4 methods with dispersion agree on the sign, and span 0.58 eV, or 41% of r²SCAN+rVV10's value. RPBE, without dispersion, has the opposite sign to r²SCAN+rVV10."}, {"quantity": "reaction energy", "definition": "The energy of the products apart less that of the reactants apart. It's negative where the step releases energy. The surface after was relaxed from this path's end, and may not be in its lowest form.", "eV": {"r²SCAN+rVV10": -2.23, "HSE06-D3(BJ)": -2.46, "rev-vdW-DF2": -1.88, "RPBE": 0.09, "ωB97M-V": -2.47}, "agreement": "The slab's 4 methods with dispersion agree on the sign, and span 0.59 eV, or 26% of r²SCAN+rVV10's value. RPBE, without dispersion, has the opposite sign to r²SCAN+rVV10."}, {"quantity": "reaction energy to the lowest product found", "definition": "The same equation's energy, to the lowest product of a separate search over sites and conformers, which a learned potential proposed and DFT relaxed. No path to that product was calculated. This case's series take this value. Its route or site, before it relaxed: at an OH bonded to two Zr, with that group's own hydrogen, from a start that also touches an O atom bonded to three Zr. In it O107 is bonded to Zr103, Zr127, Zr100 and Zr97; O119 is bonded to Zr127 and Zr97.", "eV": {"r²SCAN+rVV10": -2.87, "HSE06-D3(BJ)": -3.24, "rev-vdW-DF2": -2.42, "RPBE": -0.51, "ωB97M-V": -3.09}, "agreement": "The slab's 4 methods with dispersion agree on the sign, and span 0.82 eV, or 29% of r²SCAN+rVV10's value. RPBE, without dispersion, has the same sign as r²SCAN+rVV10."}, {"quantity": "reaction energy before anything leaves", "definition": "The energy of the path's end less that of the reactants apart.", "eV": {"r²SCAN+rVV10": -2.5, "HSE06-D3(BJ)": -2.77, "rev-vdW-DF2": -2.08, "RPBE": 0.63, "ωB97M-V": -2.75}, "agreement": "The slab's 4 methods with dispersion agree on the sign, and span 0.69 eV, or 28% of r²SCAN+rVV10's value. RPBE, without dispersion, has the opposite sign to r²SCAN+rVV10."}, {"quantity": "desorption energy of what leaves", "definition": "The energy of the products apart less that of the path's end. It includes the surface's relaxation afterwards, and no barrier to it was searched for.", "eV": {"r²SCAN+rVV10": 0.27, "HSE06-D3(BJ)": 0.32, "rev-vdW-DF2": 0.19, "RPBE": -0.54, "ωB97M-V": 0.28}, "agreement": "The slab's 4 methods with dispersion agree on the sign, and span 0.13 eV, or 48% of r²SCAN+rVV10's value. RPBE, without dispersion, has the opposite sign to r²SCAN+rVV10.", "zero_point_term_to_add_eV": {"r²SCAN+rVV10": -0.04}}], "notes": ["Where two minima follow each other on the path, the saddle between them wasn't located. They can differ in conformation or in bonding.", "The first search's path had its top at -2.10 eV from the reactants apart in r²SCAN+rVV10, and a saddle at which none of the step's bonds was clearly changing. So the search was repeated from another seed. That gave a path whose saddles and end reach -1.83 eV, and whose last energy, with any further reactions, is -2.21 eV. It was less sound or not clearly better, so this record gives the first. The first's last energy is -2.23 eV.", "No rate is given, since the barrier or the vibrations that were calculated don't support one."], "states": {"about": "All of these are r²SCAN+rVV10's, unless a key names another method. An atom's number is its place in the cell, and a bonded neighbour is any atom within about 1.3 times the sum of the covalent radii, which at a saddle can be a mere contact. Energies count from the surface before the step, with any arriving gas far away. An imaginary wavenumber is from DFT's curvature along a direction that the optimiser's model gave, so its size is a lower limit. Stiff vibrations are the harmonic ones above 1300 cm⁻¹, of the atoms around the reacting bonds alone. A slab's gap and edges are those of the whole thin slab at its k-points, surface states and underside included, so they aren't the material's own. Where a molecule has no bound empty level, its LUMO is a state of its box. The dipole is the whole cell's, and is positive where its positive end is on top.", "in_order": [{"state": "the surface before the step", "is": "a minimum", "lengths_Å": {"O120–H124": 0.96}, "stiff_vibrations_per_cm": [3778], "bonded_neighbours_Å": {"O113": "Zr100 2.10, Zr92 2.10, Zr104 2.18", "O120": "H124 0.96, Zr99 2.19, Zr104 2.36", "H124": "O120 0.96"}, "bader_charges_e": {"O113": -1.33, "O120": -1.26, "H124": 0.56}, "gap_eV": {"r²SCAN+rVV10": 4.43, "HSE06-D3(BJ)": 5.56}, "band_edges_from_the_vacuum_eV": {"r²SCAN+rVV10": {"highest_filled": -6.52, "lowest_empty": -2.09}, "HSE06-D3(BJ)": {"highest_filled": -7.22, "lowest_empty": -1.67}}, "dipole_e_Å": 0.0}, {"state": "the arriving gas", "is": "a molecule of ZrC₁₁H₂₃N₃", "lengths_Å": {"Zr127–N148": 2.07}, "bonded_neighbours_Å": {"Zr127": "N157 2.06, N139 2.06, N148 2.07, C131 2.54, C132 2.56, C130 2.57, C129 2.59, C128 2.59", "N148": "C147 1.44, C149 1.45, Zr127 2.07"}, "bader_charges_e": {"Zr127": 2.31, "N148": -1.25}, "homo_lumo_gap_eV": {"r²SCAN+rVV10": 3.54, "HSE06-D3(BJ)": 4.41}}, {"state": "the adsorbed complex", "is": "a minimum off the path, the lowest that was found with the gas whole, which may lie at another site", "energy_eV": -1.42, "lengths_Å": {"Zr127–N148": 2.05, "Zr127–O118": 2.36, "N139–Zr105": 2.56}, "bonded_neighbours_Å": {"Zr105": "O112 2.15, O84 2.16, O108 2.18, O115 2.23, O110 2.24, O85 2.24, O118 2.58, N139 2.56", "O118": "H126 0.97, Zr98 2.21, Zr127 2.36, Zr105 2.58", "Zr127": "N148 2.05, N157 2.11, N139 2.34, O118 2.36, C129 2.55, C130 2.56, C131 2.61, C128 2.62, C132 2.64, C147 2.82", "N139": "C138 1.47, C140 1.47, Zr127 2.34, Zr105 2.56", "N148": "C149 1.45, C147 1.45, Zr127 2.05"}, "bader_charges_e": {"Zr105": 2.69, "O118": -1.3, "Zr127": 2.37, "N139": -1.22, "N148": -1.21, "sum over the atoms from the gas": 0.07}, "gap_eV": {"r²SCAN+rVV10": 2.59, "HSE06-D3(BJ)": 3.52}, "dipole_e_Å": 0.09, "other_bonds_since_the_reactants": "Zr105–N139 and O118–Zr127 formed"}, {"state": "the path's start", "is": "a minimum", "energy_eV": -1.35, "lengths_Å": {"H124–N148": 1.6, "Zr127–O113": 3.59, "O120–H124": 1.02, "Zr127–N148": 2.27}, "other_bonds_since_the_reactants": "Zr104–N157 and O120–Zr127 formed, and Zr104–O120 parted"}, {"state": "intermediate 1", "is": "a minimum", "energy_eV": -2.33, "lengths_Å": {"H124–N148": 1.03, "Zr127–O113": 3.9, "O120–H124": 2.63, "Zr127–N148": 2.46}, "bonded_neighbours_Å": {"O113": "Zr92 2.12, Zr100 2.13, Zr104 2.17", "O120": "Zr127 1.95, Zr99 2.03", "H124": "N148 1.03", "Zr127": "O120 1.95, N139 2.12, N157 2.37, N148 2.46, C132 2.56, C131 2.57, C128 2.61, C130 2.62, C129 2.66", "N148": "H124 1.03, C147 1.46, C149 1.47, Zr127 2.46"}, "bader_charges_e": {"O113": -1.33, "O120": -1.27, "H124": 0.44, "Zr127": 2.4, "N148": -1.12}, "gap_eV": {"r²SCAN+rVV10": 3.12, "HSE06-D3(BJ)": 4.08}, "dipole_e_Å": 0.34, "other_bonds_since_the_reactants": "Zr104–N157 and O120–Zr127 formed, and Zr104–O120 parted"}, {"state": "the saddle", "is": "a saddle", "energy_eV": -2.1, "lengths_Å": {"H124–N148": 1.02, "Zr127–O113": 3.41, "O120–H124": 3.32, "Zr127–N148": 3.33}, "angles_deg": {"O120–H124–N148": 89, "Zr127–N148–H124": 89, "N148–Zr127–O113": 102}, "imaginary_wavenumber_per_cm": 48, "bonded_neighbours_Å": {"O113": "Zr92 2.12, Zr100 2.14, Zr104 2.16", "O120": "Zr127 1.92, Zr99 2.10", "H124": "N148 1.02", "Zr127": "O120 1.92, N139 2.15, N157 2.22, C132 2.56, C131 2.59, C128 2.59, C130 2.61, C129 2.63", "N148": "H124 1.02, C147 1.45, C149 1.46"}, "bader_charges_e": {"O113": -1.33, "O120": -1.27, "H124": 0.4, "Zr127": 2.4, "N148": -1.07}, "gap_eV": {"r²SCAN+rVV10": 3.3, "HSE06-D3(BJ)": 4.27}, "dipole_e_Å": 0.36, "other_bonds_since_the_reactants": "Zr104–N157 and O120–Zr127 formed, and Zr104–O120 parted"}, {"state": "the path's end", "is": "a minimum", "energy_eV": -2.5, "lengths_Å": {"H124–N148": 1.02, "Zr127–O113": 2.3, "O120–H124": 5.75, "Zr127–N148": 5.49}, "bonded_neighbours_Å": {"O113": "Zr100 2.17, Zr92 2.21, Zr104 2.24, Zr127 2.30", "O120": "Zr127 1.99, Zr99 2.09, Zr92 2.48", "H124": "N148 1.02", "Zr127": "O120 1.99, O113 2.30, O115 2.63, N139 2.24, N157 2.25, C128 2.54, C129 2.56, C130 2.56, C132 2.57, C131 2.58", "N148": "H124 1.02, C147 1.45, C149 1.45"}, "bader_charges_e": {"O113": -1.35, "O120": -1.29, "H124": 0.38, "Zr127": 2.42, "N148": -1.04}, "gap_eV": {"r²SCAN+rVV10": 2.73, "HSE06-D3(BJ)": 3.7}, "dipole_e_Å": 0.12, "other_bonds_since_the_reactants": "Zr92–O120, Zr104–N157, O115–Zr127 and O120–Zr127 formed, and Zr104–O120 parted"}, {"state": "the surface after the step", "is": "a minimum", "lengths_Å": {"Zr127–O113": 2.29}, "bonded_neighbours_Å": {"O113": "Zr100 2.14, Zr92 2.19, Zr104 2.23, Zr127 2.29", "O120": "Zr127 2.06, Zr99 2.08, Zr92 2.51, Zr104 2.66", "Zr127": "O120 2.06, O113 2.29, O115 2.45, N139 2.16, N157 2.30, C132 2.56, C128 2.56, C130 2.58, C131 2.58, C129 2.58"}, "bader_charges_e": {"O113": -1.34, "O120": -1.31, "Zr127": 2.43}, "gap_eV": {"r²SCAN+rVV10": 2.83, "HSE06-D3(BJ)": 3.77}, "band_edges_from_the_vacuum_eV": {"r²SCAN+rVV10": {"highest_filled": -4.79, "lowest_empty": -1.96}, "HSE06-D3(BJ)": {"highest_filled": -5.32, "lowest_empty": -1.55}}, "dipole_e_Å": 0.12, "other_bonds_since_the_reactants": "Zr92–O120, Zr104–N157, O115–Zr127 and O120–Zr127 formed"}, {"state": "the leaving gas", "is": "a molecule of C₂H₇N", "lengths_Å": {"H124–N148": 1.01}, "bonded_neighbours_Å": {"H124": "N148 1.01", "N148": "H124 1.01, C147 1.45, C149 1.45"}, "bader_charges_e": {"H124": 0.34, "N148": -1.03}, "homo_lumo_gap_eV": {"r²SCAN+rVV10": 5.15, "HSE06-D3(BJ)": 5.61}}]}, "structures": {"about": "Positions in Å of the reacting groups and the atoms that hold them, with the vacuum along +z. The slab is periodic in its plane, so two bonded atoms may be printed a cell apart. The minima and saddles are r²SCAN+rVV10's.", "the path's start": "Zr92 2.19 9.17 14.05; Zr99 2.08 5.81 14.26; Zr100 5.27 10.67 14.38; Zr104 5.04 7.27 14.86; O113 4.02 9.14 15.12; O115 1.04 9.96 15.67; O120 2.31 6.98 16.12; H124 1.32 7.07 16.39; Zr127 2.61 7.79 18.14; C128 1.99 8.44 20.61; C129 3.40 8.50 20.54; C130 3.87 7.20 20.30; C131 2.76 6.33 20.20; C132 1.60 7.10 20.41; H133 1.32 9.27 20.79; H134 4.00 9.39 20.65; H135 4.91 6.91 20.23; H136 2.79 5.26 20.04; H137 0.58 6.74 20.43; C138 1.53 10.80 18.62; N139 2.45 9.90 17.94; C140 3.71 10.60 17.75; H141 1.93 11.15 19.58; H142 1.34 11.69 18.01; H143 0.57 10.31 18.81; H144 4.11 10.97 18.70; H145 3.58 11.48 17.10; H146 4.45 9.96 17.28; C147 0.20 5.69 17.99; N148 0.49 7.09 17.76; C149 -0.65 7.91 18.11; H150 -0.03 5.45 19.04; H151 -0.66 5.35 17.39; H152 1.06 5.07 17.69; H153 -1.57 7.50 17.68; H154 -0.83 7.98 19.20; H155 -0.55 8.92 17.71; C156 5.81 7.84 17.95; N157 4.66 7.10 17.38; C158 4.75 5.67 17.71; H159 6.58 7.16 18.33; H160 5.53 8.49 18.79; H161 6.27 8.50 17.21; H162 5.53 5.18 17.13; H163 4.97 5.50 18.77; H164 3.80 5.17 17.47", "the saddle": "Zr92 2.19 9.17 14.05; Zr99 2.06 5.82 14.37; Zr100 5.27 10.66 14.39; Zr104 5.07 7.25 14.85; O113 4.01 9.10 15.14; O115 1.06 9.98 15.72; O120 2.17 6.75 16.26; H124 -0.31 8.85 16.88; Zr127 2.73 7.55 17.90; C128 1.26 7.25 20.01; C129 2.51 7.62 20.52; C130 3.42 6.58 20.23; C131 2.72 5.56 19.55; C132 1.38 5.97 19.40; H133 0.35 7.83 20.06; H134 2.74 8.54 21.03; H135 4.47 6.56 20.50; H136 3.13 4.62 19.21; H137 0.60 5.41 18.92; C138 1.78 10.39 19.00; N139 2.66 9.70 18.06; C140 3.73 10.62 17.72; H141 2.34 10.76 19.87; H142 1.33 11.28 18.52; H143 0.98 9.75 19.33; H144 4.26 10.98 18.62; H145 3.35 11.52 17.21; H146 4.46 10.15 17.06; C147 -1.10 7.08 17.42; N148 -0.50 8.35 17.75; C149 -1.41 9.14 18.56; H150 -1.32 6.51 18.32; H151 -2.06 7.19 16.89; H152 -0.41 6.47 16.82; H153 -2.42 9.19 18.13; H154 -1.49 8.71 19.57; H155 -1.05 10.17 18.66; C156 5.85 7.91 18.03; N157 4.84 7.07 17.36; C158 5.12 5.66 17.71; H159 6.84 7.44 17.97; H160 5.63 8.04 19.10; H161 5.92 8.89 17.57; H162 6.03 5.32 17.21; H163 5.26 5.54 18.79; H164 4.30 5.02 17.38", "the path's end": "Zr92 2.17 9.11 14.03; Zr99 2.06 5.88 14.25; Zr100 5.25 10.70 14.40; Zr104 5.05 7.26 14.86; O113 3.99 9.18 15.29; O115 1.15 9.96 15.79; O120 2.30 7.32 15.74; H124 -2.22 10.10 17.97; Zr127 2.87 8.55 17.20; C128 0.89 8.74 18.79; C129 2.04 8.91 19.60; C130 2.75 7.69 19.61; C131 2.02 6.75 18.84; C132 0.88 7.40 18.34; H133 0.12 9.47 18.59; H134 2.34 9.82 20.10; H135 3.66 7.50 20.15; H136 2.29 5.73 18.66; H137 0.15 6.95 17.68; C138 2.34 11.68 18.22; N139 3.17 10.75 17.47; C140 4.54 11.24 17.56; H141 2.63 11.75 19.29; H142 2.41 12.69 17.81; H143 1.29 11.38 18.19; H144 4.93 11.18 18.59; H145 4.62 12.28 17.24; H146 5.23 10.64 16.96; C147 -2.56 8.15 17.96; N148 -2.35 9.38 18.68; C149 -3.48 9.76 19.51; H150 -2.70 7.32 18.66; H151 -3.43 8.18 17.28; H152 -1.69 7.94 17.34; H153 -4.42 9.92 18.94; H154 -3.67 8.98 20.25; H155 -3.25 10.68 20.05; C156 5.80 8.10 17.93; N157 4.76 7.33 17.23; C158 4.76 5.98 17.80; H159 6.65 7.46 18.18; H160 5.45 8.52 18.89; H161 6.17 8.92 17.31; H162 5.71 5.48 17.56; H163 4.66 5.99 18.89; H164 3.95 5.39 17.37"}, "notes_on_the_results": {"doubts": ["O120–H124 parted between the path's start and intermediate 1, where no saddle was located, so the saddles given are those of other parts of the step.", "At the saddle none of the step's own bonds is clearly forming or breaking: each is either well beyond a bond's length or little changed by the unstable mode, in which H155 moves most. So it's either a very loose saddle or that of another motion on the way, such as a group's turning. Values that rest on it are this path's, and a better path may lie lower.", "This path's product lies 0.6 eV above the lowest that was found in r²SCAN+rVV10, so the rise to it is this path's alone, and the step's may be far lower.", "The barrier counts from intermediate 1, in which a bond has already changed, and which lies 0.91 eV below the whole adsorbed gas."]}, "run_times": ["search for the step's paths with the learned potential PET-MAD and D3(BJ), 2 runs (164 atoms): 6,399 to 14,599 s each on 16 vCPUs (AMD EPYC, Intel Xeon).", "first guesses at the step's saddles with the learned potential PET-MAD and D3(BJ), 2 runs (164 atoms): 663 to 927 s each on 16 vCPUs (AMD EPYC).", "searches for saddles and their ends with a learned potential, and not DFT, 6 runs (164 atoms): 36 to 348 s each on one shared H100.", "turning groups about their bonds, with no energies, 2 runs: 4 to 5 s each on 4 vCPUs (AMD EPYC).", "relaxations with a learned potential, and not DFT, 3 runs (154 to 164 atoms): 50 to 54 s each on one shared H100.", "checks of the proposed structures with the learned potential PET-MAD and D3(BJ), 3 runs (164 atoms): 65 to 1,069 s each on 8 vCPUs (AMD EPYC, Intel Xeon).", "r²SCAN+rVV10 relaxation in our DFT code, with the learned potential PET-MAD choosing the steps, 14 runs (126 to 164 atoms): 37 to 230 s each on 16 vCPUs (AMD EPYC, Intel Xeon).", "r²SCAN+rVV10 single point in our DFT code, with a search for lower electronic states, 20 runs (126 to 164 atoms): 74 to 316 s each on 16 vCPUs (AMD EPYC).", "r²SCAN+rVV10 relaxation of a molecule in our DFT code, with the learned potential PET-MAD choosing the steps (38 atoms): 38 s on 16 vCPUs (AMD EPYC).", "r²SCAN+rVV10 single point of a molecule in our DFT code, with a search for lower electronic states (38 atoms): 39 s on 16 vCPUs (AMD EPYC).", "r²SCAN+rVV10 search for saddles and their ends in our DFT code, with the learned potential PET-MAD choosing the steps, 2 runs (164 atoms): 3,522 to 4,221 s each on 16 vCPUs (AMD EPYC).", "search for the lowest product with the learned potential PET-MAD and D3(BJ) (164 atoms): 847 s on 16 vCPUs (AMD EPYC).", "r²SCAN+rVV10 relaxation of a molecule in our DFT code, with the learned potential PET-MAD choosing the steps, 4 runs (10 atoms): 17 to 40 s each on 8 vCPUs (AMD EPYC, Intel Xeon).", "r²SCAN+rVV10 single point of a molecule in our DFT code, with a search for lower electronic states, 4 runs (10 atoms): 19 to 36 s each on 8 vCPUs (AMD EPYC, Intel Xeon).", "rev-vdW-DF2 single point in our DFT code, with a search for lower electronic states, 3 runs (126 to 164 atoms): 42 to 96 s each on 16 vCPUs (AMD EPYC).", "RPBE single point in our DFT code, with a search for lower electronic states, 3 runs (126 to 164 atoms): 33 to 58 s each on 16 vCPUs (AMD EPYC).", "HSE06-D3(BJ) single point in our DFT code, with a search for lower electronic states, 3 runs (126 to 164 atoms): 21 to 28 s each on one H200.", "ωB97M-V single point in our DFT code, with a search for lower electronic states, 3 runs (126 to 164 atoms): 41 to 49 s each on one H200.", "rev-vdW-DF2 single point of a molecule in our DFT code, with a search for lower electronic states (38 atoms): 43 s on 16 vCPUs (Intel Xeon).", "RPBE single point of a molecule in our DFT code, with a search for lower electronic states (38 atoms): 23 s on 16 vCPUs (Intel Xeon).", "HSE06-D3(BJ) single point of a molecule in our DFT code, with a search for lower electronic states (38 atoms): 10 s on one H200.", "ωB97M-V single point of a molecule in our DFT code, with a search for lower electronic states (38 atoms): 20 s on one H200.", "rev-vdW-DF2 single point of a molecule in our DFT code, with a search for lower electronic states, 2 runs (10 atoms): 15 to 17 s each on 8 vCPUs (AMD EPYC).", "RPBE single point of a molecule in our DFT code, with a search for lower electronic states, 2 runs (10 atoms): 8 to 12 s each on 8 vCPUs (AMD EPYC).", "HSE06-D3(BJ) single point of a molecule in our DFT code, with a search for lower electronic states, 2 runs (10 atoms): 19 to 20 s each on 8 vCPUs (AMD EPYC).", "ωB97M-V single point of a molecule in our DFT code, with a search for lower electronic states, 2 runs (10 atoms): 45 to 58 s each on 8 vCPUs (AMD EPYC).", "rev-vdW-DF2 single points on 4 structures in our DFT code, with a search for lower electronic states (164 atoms): 290 s on 16 vCPUs (AMD EPYC).", "RPBE single points on 4 structures in our DFT code, with a search for lower electronic states (164 atoms): 221 s on 16 vCPUs (AMD EPYC).", "HSE06-D3(BJ) single points on 4 structures in our DFT code, with a search for lower electronic states (164 atoms): 69 s on one H200.", "ωB97M-V single points on 4 structures in our DFT code, with a search for lower electronic states (164 atoms): 165 s on one H200.", "r²SCAN+rVV10 force constants by finite differences in our DFT code, 12 runs (38 to 164 atoms): 299 to 1,377 s each on 16 vCPUs (AMD EPYC, Intel Xeon).", "r²SCAN+rVV10 force constants by finite differences in our DFT code, 2 runs (10 atoms): 155 to 179 s each on 8 vCPUs (AMD EPYC).", "rev-vdW-DF2 single points on 3 structures in our DFT code, with a search for lower electronic states (164 atoms): 156 s on 16 vCPUs (AMD EPYC).", "RPBE single points on 3 structures in our DFT code, with a search for lower electronic states (164 atoms): 179 s on 16 vCPUs (AMD EPYC).", "HSE06-D3(BJ) single points on 3 structures in our DFT code, with a search for lower electronic states (164 atoms): 69 s on one H200.", "ωB97M-V single points on 3 structures in our DFT code, with a search for lower electronic states (164 atoms): 130 s on one H200."]}